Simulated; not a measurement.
{"formula": "KHF2", "space_group": "I4/mcm", "property": "relaxed structure and ground state", "method": {"name": "PBE", "program": "dft", "in_general": "The crystal is relaxed with density functional theory in a plane-wave PAW code, using PBE, a GGA functional, with spin. DFT starts from a learned potential's guess (PET-MAD or PET-OMat) where that lies near the starting structure, and from the starting structure too where the guess goes far. A few collinear magnetic orders are tried wherever a moment survives, and the relaxation keeps the starting symmetry unless such an order lowers it. All this is at 0 K, for perfectly ordered crystals, without zero-point energy, spin–orbit coupling, a Hubbard U or long-range dispersion forces."}, "structure": {"cell": {"a": 5.75, "c": 6.928}, "sites": [["K", "4a", 0, 0, 0.25], ["H", "4d", 0, 0.5, 0], ["F", "8h", 0.1414, 0.6414, 0]], "relaxed_in": "PBE", "starting_structure": "a measured one from the Crystallography Open Database", "before_relaxation": {"space_group": "I4/mcm", "cell": {"a": 5.67, "c": 6.81}, "sites": [["K", "4a", 0, 0, 0.25], ["H", "4d", 0, 0.5, 0], ["F", "8h", 0.1408, 0.6408, 0]]}}, "values": {"volume_Å3_per_atom": 14.32, "density_g_per_cm3": 2.26, "formation_energy_eV_per_atom": -2.277, "band_gap_eV": 6.89, "least_direct_gap_eV": 6.94, "magnetic_order": "none"}, "measured": ["Measured at an unlisted temperature: a = 5.670 Å and c = 6.810 Å (Peterson and Levy, The Journal of Chemical Physics, 1952; COD 1009029). The relaxed volume is 4.6% larger. In the measured cell, the relaxed fractional coordinates put every atom within 0.01 Å of its measured place."], "notes_on_the_results": {"notes": ["Relaxed KHF₂: space group I4/mcm, 8 atoms in the primitive cell, 14.32 Å³ per atom, 2.26 g/cm³", "Neighbours: K has 8 F at 2.81 Å [KF₈ square antiprism]. H has 2 F at 1.15 Å (180° apart). F has 1 H at 1.15 Å and 4 K at 2.81 Å. The shortest K–K distance is 3.46 Å.", "Formation energy: −2.277 eV per atom, from bcc K (space group Im-3m), H₂ molecules and F₂ molecules.", "Magnetism: no moments survive from a start with parallel spins.", "Band gap (PBE): 6.89 eV, indirect, from the zone-boundary point k = (0, 0, 1) to Γ. The least direct gap is 6.94 eV, at Γ. Here k is in the reciprocal axes of the conventional cell."]}, "run_times": {"this_calculation": ["PBE single point, 2 runs (8 atoms): 2 s (7×7×7 k-mesh) and 3 s (5×5×5 k-mesh, spin-polarised) on 4 vCPUs (AMD EPYC).", "PBE relaxation (8 atoms, 5×5×5 k-mesh, 5 steps): 4 s on 4 vCPUs (AMD EPYC).", "PBE single point with band energies, 2 runs (8 atoms, 72 k-points): 1 s (bands at 16 k-points) and 2 s (bands at 62 k-points) on 4 vCPUs (AMD EPYC).", "Together these used 48 vCPU-seconds."]}}